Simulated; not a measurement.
{"formula": "SmAg(C2O4)(SO4)·2H2O", "space_group": "P2_1/c", "property": "relaxed structure and formation energy", "method": {"name": "r²SCAN+rVV10", "program": "our DFT code", "known_error": "On molecular and organic crystals with hydrogen in our tests, none with a Hubbard U, it put 14 formation energies 0.1 eV per atom below their measured enthalpies, and made volumes 5% too small, on average. Its competing phases and elements may have used any of our builds. Put on one zero, their energies agreed within 0.13 meV per atom in nine of ten, but about one magnetic run in fifty ended in another state."}, "notes": ["The hull is built from a list of measured and predicted phases of these elements, in the same method. Most of those were relaxed by a learned potential and then loosely by DFT, which in a few left the potential's cell as it was.", "The formation energy leaves out zero-point energy, which matters with so much hydrogen.", "A label such as H1 counts that element's sites, in the structure's order.", "Our list of phases has no other structure of this formula, so none was compared.", "Sm is calculated as trivalent, with its 4f electrons held in the core, so their moment and levels are left out. Its PAW file is pslibrary's, regenerated with an added f projector that was set by agreement with VASP.", "Holding 4f in the core leaves false steps in formation energy from one lanthanide to the next. In our tests against measurement, and relative to La₂O₃, the sesquioxides in plain r²SCAN are bound too weakly by 0.4 eV for each Pr, 0.25 for Nd and 0.1 for Sm, and too strongly by up to 0.1 for Tb to Er and 0.2 for Tm. Gd's and Lu's, with 4f in the valence, are 0.15 and 0.2 too weak on that scale. The steps are smaller in alloys. The energy above the hull mostly cancels these steps. A frozen 4f shell overstates the lanthanides' contraction. In our r²SCAN tests against measured cells, insulators' volumes were typically 2% too large with Pr or Nd and 1 to 2% too small with Dy to Tm, against 0.5% too large with Y, La or Lu. Sm's empty 4f level may really lie below the conduction band, and narrow the gap.", "r²SCAN+rVV10 puts Cu's and Ag's filled d levels too high, so such a compound's gap is typically 0.8 to 1.5 eV too narrow, and can close."], "values": {"formation_energy_eV_per_atom": -1.587, "energy_above_hull_meV_per_atom": 39, "band_gap_eV": 2.92, "gap_is_direct": true, "least_direct_gap_eV": 2.92, "density_g_per_cm3": 4.02, "volume_Å3_per_atom": 10.41, "magnetic_order_without_4f_moments": "none", "dimensions_of_bonding": 3, "is_polar": false, "nearest_neighbours_Å": {"H–O": 0.97, "C–O": 1.24, "S–O": 1.46, "Ag–O": 2.25, "Sm–O": 2.39}, "neighbours": {"Ag": "4 O at 2.25 to 2.54 Å [AgO₄, with angles of 70 to 143°; 1 more O at 2.95 Å]", "Sm": "9 O at 2.39 to 2.57 Å", "H1, H2, H3 and H4": "1 O at 0.97 to 0.98 Å, facing 1 O at 1.76 to 2.00 Å (O–H···O 139 to 166°)", "C1 and C2": "2 O at 1.24 to 1.27 Å (126° apart) and 1 C at 1.54 Å", "S": "4 O (1 at 1.46, 1 at 1.48 and 2 at 1.49 Å)", "O1 and O2": "1 C at 1.25 to 1.26 Å, 1 Sm at 2.44 to 2.50 Å and 1 Ag at 2.29 to 2.54 Å", "O3, O7 and O8": "1 S at 1.48 to 1.49 Å and 1 Sm at 2.39 to 2.49 Å", "O4": "1 S at 1.46 Å", "O5": "2 H at 0.97 and 0.98 Å (109° apart) and 1 Sm at 2.40 Å", "O6": "2 H at 0.98 Å (105° apart), 1 Ag at 2.51 Å and 1 Sm at 2.57 Å", "O9": "1 C at 1.27 Å, 1 Ag at 2.25 Å and 1 Sm at 2.46 Å", "O10": "1 C at 1.24 Å and 1 Sm at 2.46 Å"}, "shortest_distances_of_other_pairs_Å": {"Ag–Sm": 3.95}, "lowest_mixture_of_other_formulas": [{"formula": "Sm(SO4)(OH)", "space_group": "P2_1/c", "share_of_atoms": 0.351, "formation_energy_eV_per_atom": -2.343, "structure_is_from": "the Materials Project"}, {"formula": "CO2", "space_group": "Pa-3", "share_of_atoms": 0.276, "formation_energy_eV_per_atom": -1.384, "structure_is_from": "the Materials Project"}, {"formula": "H2O", "space_group": "R-3", "share_of_atoms": 0.25, "formation_energy_eV_per_atom": -1.067, "structure_is_from": "the Materials Project"}, {"formula": "Sm2(CO3)3", "space_group": "I2_13", "share_of_atoms": 0.061, "formation_energy_eV_per_atom": -2.465, "structure_is_by_analogy": true}, {"formula": "Ag", "share_of_atoms": 0.035}, {"formula": "Ag2S", "space_group": "P2_1/c", "share_of_atoms": 0.026, "formation_energy_eV_per_atom": -0.107, "structure_is_from": "the Materials Project"}], "energy_above_that_mixture_meV_per_atom": 39}, "structure": {"cell": {"a": 6.584, "b": 13.668, "c": 8.857, "beta": 97.08}, "sites": [["Ag", "4e", 0.2113, 0.2445, 0.2787], ["Sm", "4e", 0.2744, 0.5866, 0.7193], ["H", "4e", 0.0908, 0.0611, 0.4087], ["H", "4e", 0.1747, 0.1023, 0.0436], ["H", "4e", 0.2806, 0.0303, 0.5274], ["H", "4e", 0.4094, 0.1, 0.0939], ["C", "4e", 0.1448, 0.7362, 0.9793], ["C", "4e", 0.3752, 0.7204, 0.0242], ["S", "4e", 0.2292, 0.5336, 0.3078], ["O", "4e", 0.055, 0.703, 0.5534], ["O", "4e", 0.0643, 0.6871, 0.8676], ["O", "4e", 0.0697, 0.0337, 0.8506], ["O", "4e", 0.1371, 0.6106, 0.2075], ["O", "4e", 0.2106, 0.0187, 0.4255], ["O", "4e", 0.2764, 0.0931, 0.1324], ["O", "4e", 0.3408, 0.5759, 0.4493], ["O", "4e", 0.3796, 0.024, 0.7315], ["O", "4e", 0.4562, 0.7311, 0.6379], ["O", "4e", 0.4648, 0.6636, 0.945]], "relaxed_in": "r²SCAN+rVV10", "before_relaxation": {"source": "a calculated one from the Materials Project", "space_group": "P2_1/c", "cell": {"a": 6.696, "b": 14.205, "c": 9.063, "beta": 97.61}, "sites": [["Ag", "4e", 0.2157, 0.2454, 0.273], ["Sm", "4e", 0.2742, 0.5902, 0.7141], ["H", "4e", 0.1012, 0.0501, 0.4105], ["H", "4e", 0.1764, 0.0987, 0.0465], ["H", "4e", 0.2975, 0.0234, 0.5226], ["H", "4e", 0.4096, 0.0977, 0.0984], ["C", "4e", 0.1488, 0.7367, 0.9746], ["C", "4e", 0.3767, 0.7217, 0.0169], ["S", "4e", 0.228, 0.5266, 0.3077], ["O", "4e", 0.0608, 0.7059, 0.5506], ["O", "4e", 0.0684, 0.691, 0.8614], ["O", "4e", 0.0686, 0.0376, 0.8522], ["O", "4e", 0.1379, 0.5964, 0.1998], ["O", "4e", 0.226, 0.0123, 0.4226], ["O", "4e", 0.2771, 0.0909, 0.1352], ["O", "4e", 0.3337, 0.5727, 0.4452], ["O", "4e", 0.3809, 0.0319, 0.7413], ["O", "4e", 0.4585, 0.7304, 0.6285], ["O", "4e", 0.4642, 0.6669, 0.9379]]}}, "notes_on_the_results": {"notes": ["DFT reaches this structure both by itself and after a learned potential has taken the relaxation's first steps. No distortion of lower symmetry was looked for, except any that an order of spins or orbitals brings, so the crystal may be unstable against one.", "Through its 4 O, Ag shares an edge with 1 Sm, and corners with 2 Sm. Through its 9 O, Sm shares an edge with 1 Ag, and corners with 2 Ag and 3 S. Through its 4 O, S shares corners with 3 Sm. That count leaves out C.", "The formation energy is relative to fcc Ag, rhombohedral Sm, H₂ molecules, graphite, orthorhombic S₈ and O₂ molecules.", "The relaxed crystal is itself among the listed phases, one from the Materials Project, and the Materials Project or the COD lists a sample in its space group.", "No moments survive from a start with parallel spins.", "The band gap is direct, at the zone-boundary point k = (0.5, 0, 0). Here k is in the reciprocal axes of the conventional cell."]}, "run_times": {"relaxation_and_ground_state": ["The learned potential PET-OMat, first guess at the structure, which DFT may not use (76 atoms): 24 s on 4 vCPUs (AMD EPYC).", "Our DFT code, r²SCAN+rVV10 single point, 3 runs (76 atoms): from 17 s (12 k-points, spin-polarised) to 25 s (60 k-points) on 16 vCPUs (AMD EPYC), summing to 62 s.", "Our DFT code, r²SCAN+rVV10 relaxation, 2 runs (76 atoms): 34 s (8 k-points, 12 steps) and 39 s (12 k-points, 10 steps) on 16 vCPUs (AMD EPYC).", "Our DFT code, r²SCAN+rVV10 single point with band energies, 3 runs (76 atoms, 12 k-points): from 20 s (bands at 14 k-points) to 57 s (bands at 73 k-points) on 16 vCPUs (AMD EPYC), summing to 1.7 min.", "Together these used 65 vCPU-minutes."]}}